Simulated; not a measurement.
{"formula": "TlAlSiO4", "space_group": "Pnma", "property": "large polarons", "method": {"name": "r²SCAN, by Fröhlich's model and Feynman's solution of it, from the band masses, the Born charges and the vibrations at Γ", "program": "dft", "known_error": "In our tests on six simple semiconductors and halides, the electrons' coupling lay within 20% of the value that follows from measurements in five (listed by Devreese, arXiv:cond-mat/0004497) and was half of it in CuCl (whose measured phonon we took from memory), and holes, edges of d or f bands and compounds of Pb, Bi or Po weren't tested."}, "notes": ["Spin–orbit coupling is left out. Where an edge is made of the levels of Tl, other than s levels, it can change that carrier's mass severalfold, and the other values change with the mass.", "Masses are in electron masses, at the polar phonons' energy from each band edge, and α is the Fröhlich coupling. The model leaves out short-range forces, which can trap a carrier whatever its α.", "Here k is in the reciprocal vectors of the cell that is given.", "The remaining notes are on the crystal's structure and ground state.", "The gap in r²SCAN is typically 20 to 30% too narrow, by our tests.", "With spin–orbit coupling a gap in r²SCAN is usually too narrow, so it needn't be nearer the real one than the gap without."], "caution": "Some of these results are doubtful; see the notes after them.", "values": {"electron_frohlich_coupling": 4.32, "electron_polaron_binding_meV": 142, "electron_polaron_mass_m_e": 1.5, "hole_frohlich_coupling": null, "hole_polaron_binding_meV": null, "hole_polaron_mass_m_e": null, "mean_longitudinal_polar_phonon_meV": 31}, "structure": {"cell": {"a": 8.198, "b": 5.408, "c": 9.51}, "sites": [["Tl", "4c", 0.009, 0.25, 0.1834], ["Al", "4c", 0.3079, 0.25, 0.9124], ["Si", "4c", 0.2087, 0.25, 0.5731], ["O", "4c", 0.0148, 0.25, 0.562], ["O", "4c", 0.269, 0.25, 0.734], ["O", "8d", 0.2146, 0.5075, 0.9932]], "relaxed_in": "r²SCAN", "starting_structure": "a measured one from the Crystallography Open Database"}, "ground_state": {"method": "r²SCAN", "program": "dft", "energy_above_hull_meV_per_atom": 0, "magnetic_order": "none"}, "notes_on_the_results": {"notes": ["ε∞ is 3.13 and ε₀ is too large to be sure of, and 1/ε∞ − 1/ε₀, as a mean over directions, is 0.245. The longitudinal polar modes that screen most lie between 10 and 137 meV. One mean stands for them only roughly.", "Electrons, at Γ: the conductivity mass is 0.52, and α uses ⟨√m⟩² = 0.53. Summed over the polar modes, α is 4.32, and with a mean phonon of 31 meV the length √(ħ/2mω) is 15.3 Å. The polaron is bound by 142 meV, and its mass is 1.5.", "Holes, at the zone-boundary point k = (0, 0.5, 0.5): the conductivity mass is 3.0, and α uses ⟨√m⟩² = 3.0, over 2 bands. Summed over the polar modes, α is 10.44, and with a mean phonon of 31 meV the length √(ħ/2mω) is 6.4 Å. The polaron is bound by 446 meV, and its mass is 440. The bands' mixing, which is left out, would make the polaron heavier. The polaron's binding and mass are unsure, since so strongly coupled a carrier may well trap itself and hop, which a large polaron's model doesn't describe. None of these numbers for the holes counts as a value, since in r²SCAN another valley at Γ, or a flat stretch of the band, lies within 0.05 eV of their edge, and the model leaves that out.", "The lowest vibration at Γ, at 22 cm⁻¹, is too near zero to tell whether the crystal would distort.", "The remaining notes are on the crystal's structure and ground state.", "The crystal's relaxation began in space group P2_1/c with 28 atoms in the primitive cell, and ended within 0.03 Å of the higher symmetry of space group Pnma.", "Learned potentials relaxed some other structures of this formula and put them higher, and DFT didn't calculate them, so one may still be lower."]}, "run_times": {"this_property": ["r²SCAN DFPT Γ-point phonons, permittivity and Born charges with their ground state (28 atoms, 24 k-points, further k-points of its own for the field's response): 62 s on 16 vCPUs (AMD EPYC).", "r²SCAN single point with band energies, 2 runs (28 atoms, 24 k-points, bands at 105 k-points): 20 s each on 16 vCPUs (AMD EPYC).", "r²SCAN single point with band energies, 2 runs (28 atoms, 24 k-points, bands at 5 k-points): 15 to 16 s each on 4 vCPUs (AMD EPYC).", "Together these used 29 vCPU-minutes."]}}